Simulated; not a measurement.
{"formula": "LuNbO4", "space_group": "I4_1/a", "property": "point defect", "of": {"defect": "interstitial H"}, "method": {"name": "HSE06 supercell at one k-point, with the atoms held where r²SCAN left them after a search in PBEsol, and corrected for its size", "program": "VASP 6.6.1, with our DFT code for the band gap and the permittivities, and pydefect 0.10.1 for the correction", "known_error": "Hydrogen's levels were 0.09 eV from measured ones on average in eight semiconductors, though in wide gaps it came out deep where a shallow state is also seen."}, "notes": ["Charges from +1 to −1 were calculated, in a supercell of 60 atoms whose images lie 9.8 Å apart. There, at one mean-value k-point, away from Γ, VASP relaxed ten defect structures with PBEsol, and then, with r²SCAN, the best at each charge that the defect held. A relaxation stops, often at its first step in the second functional, once it is predicted to gain under 4 meV more in the first or 8 meV in the second, and that gain is counted. One that runs out of steps may have up to 50 meV left. The size correction (after Kumagai and Oba) uses a static permittivity of 15 to 23 by axis.", "Only its likeliest places were calculated, so a lower one may have been missed. Only the nearest neighbours are listed, so longer bonds may be left out.", "In such a compound of Nb, HSE06's gap may be too wide as well as too narrow, and the levels' depths err with it.", "The remaining notes are on the crystal's structure and ground state.", "In a wide-gap oxide of Ti, V, Nb, Ta, Mo or W, the gap in r²SCAN is typically 0 to 15% below the measured edge of absorption, by our tests."], "caution": "Some of these results are doubtful; see the notes after them.", "structure": {"origin_choice": 2, "cell": {"a": 5.134, "c": 10.816}, "sites": [["Lu", "4a", 0, 0.25, 0.125], ["Nb", "4b", 0, 0.25, 0.625], ["O", "16f", 0.1828, 0.0024, 0.2845]], "relaxed_in": "r²SCAN", "starting_structure": "a guess, made by putting other elements into another crystal's structure, and relaxing or resizing it with learned potentials"}, "values": {"host_band_gap_eV": 5.35, "stable_charges": [1, -1], "further_charges_may_be_stable": true, "transition_levels": [{"charges": "+1/-1", "above_valence_band_eV": 4.15, "below_conduction_band_eV": 1.2}]}, "ground_state": {"method": "r²SCAN", "program": "our DFT code", "energy_above_hull_meV_per_atom": 0, "magnetic_order": "none"}, "notes_on_the_results": {"notes": ["VASP then ran HSE06 on three of the defect's structures and on the perfect cell, with the atoms held. Those are the states that were stable in r²SCAN or might become so, and the hybrid hasn't tested any other charge. The valence-band top is the perfect cell's highest level, moved by r²SCAN's step from its k-point to the true top, and the gap of 5.4 eV is HSE06's by our DFT code.", "As the Fermi level rises through the gap, the defect's charge goes from +1 to −1. (+1/−1) lies 4.15 eV above the valence-band top and 1.20 eV below the conduction-band bottom. It takes more than one electron at once, but there the charge 0 lies 0.09 eV higher, so near that a negative U isn't shown.", "Counting from the valence-band top, the study from r²SCAN's energies, in the same gap, has (+1/−1) at 4.06 eV.", "At a charge of +1, it has 1 O at 0.99 Å. At a charge of −1, it has 1 Nb at 1.85 Å, 2 O at 2.14 Å and 1 Lu at 2.38 Å.", "Another form of this crystal is 2 meV per atom lower, so this one may be unstable to a distortion that this supercell can't hold."]}, "run_times": {"this_property": ["Our DFT code, r²SCAN single point (12 atoms, 75 k-points): 7 s on 4 vCPUs (AMD EPYC).", "Our DFT code, HSE06 single point with band energies (12 atoms, 32 k-points, bands at 2 k-points): 26 s on 16 vCPUs (AMD EPYC).", "Our DFT code, r²SCAN single point with band energies (12 atoms, 128 k-points, bands at 4 k-points): 8 s on 4 vCPUs (AMD EPYC).", "Our DFT code, r²SCAN DFPT Γ-point phonons, permittivity and Born charges with their ground state (12 atoms, 75 k-points, further k-points of its own for the field's response): 24 s on 16 vCPUs (AMD EPYC).", "pydefect, finite-size charge corrections, 12 runs: 3 to 4 s each on 4 vCPUs (AMD EPYC), summing to 37 s.", "Its runs, timed or not, include those on the perfect crystal, and the semilocal search for the defect's structures."]}}